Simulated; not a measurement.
{"formula": "Sr3USc2P6", "space_group": "C2/m", "property": "effective masses", "method": {"name": "r²SCAN without spin–orbit coupling or phonons, as the bare bands' conductivity masses, averaged over each edge's carriers at 300 K", "program": "The DFT code and BoltzTraP2 26.3.1"}, "notes": ["A carrier's mass is the harmonic mean over directions.", "The distance to the next band is the least at one k-point, among the states within 0.1 eV of the edge.", "In reality an actinide's 5f bands are much changed by spin–orbit coupling and by correlation, which are left out, so the figures for any edge that is made of them are only a rough guide.", "Coordinates of k are in the reciprocal axes of the conventional cell.", "The remaining notes are on the crystal's structure and ground state.", "With spin–orbit coupling a gap in r²SCAN is usually too narrow, so it needn't be nearer the real one than the gap without."], "caution": "Some of these results are doubtful; see the notes after them.", "values": {"electron_mass_mₑ": 7.7, "electron_masses_by_direction_mₑ": {"along b": 6.1, "at 15° from [10−1]": 8.5, "at 12° from [101]": 9.2}, "electron_density_of_states_mass_mₑ": 7.1, "effective_density_of_conduction_states_at_300_K_per_cm3": 4.7e+20, "conduction_bottom_at": "near k = (0.64, 0.01, −0.33)", "distance_to_the_next_conduction_band_eV": 0.09, "hole_mass_mₑ": 1.5, "hole_masses_by_direction_mₑ": {"at 16° from the normal to the bc plane": 0.98, "at 16° from c": 1.8, "along b": 2.1}, "hole_density_of_states_mass_mₑ": 3.9, "effective_density_of_valence_states_at_300_K_per_cm3": 2e+20, "valence_top_at": "near k = (0.45, 0, −0.36)", "distance_to_the_next_valence_band_eV": 0.0}, "structure": {"cell": {"a": 6.945, "b": 12.027, "c": 7.251, "beta": 108.57}, "sites": [["Sr", "2a", 0, 0, 0], ["Sr", "4g", 0, 0.331, 0], ["U", "2d", 0, 0.5, 0.5], ["Sc", "4h", 0, 0.1662, 0.5], ["P", "4i", 0.2427, 0, 0.7077], ["P", "8j", 0.2327, 0.3364, 0.7078]], "relaxed_in": "r²SCAN", "starting_structure": "a calculated one from the Alexandria database"}, "ground_state": {"method": "r²SCAN", "program": "dft", "energy_above_hull_meV_per_atom": 55, "magnetic_order": "none"}, "notes_on_the_results": {"notes": ["HSE06 puts the conduction bottom at zone-boundary point k = (0, 1, 0), so the electrons' masses may differ from these.", "With spin–orbit coupling the valence top is at Γ, so the holes' masses may differ from these.", "The remaining notes are on the crystal's structure and ground state.", "At its size, the gap in r²SCAN is typically 20 to 40% too narrow, by our tests, and can be under half the real one."], "on_the_method": {"known_error": "We have no test on bands as narrow as its electrons', whose masses depend strongly on the functional, and whose real carriers often hop as small polarons."}}, "run_times": {"this_property": ["r²SCAN single point with band energies, 6 runs (12 atoms, 84 k-points): from 5 s (bands at 63 k-points) to 42 s (bands at 320 k-points) on 16 vCPUs, summing to 2.1 min.", "r²SCAN single point with band energies (12 atoms, 84 k-points, bands at 2 k-points): 14 s on 4 vCPUs (Intel Xeon).", "BoltzTraP2, band interpolation and Boltzmann transport (12 atoms, 10 bands, 644 irreducible k-points): 30 s on 4 vCPUs (Intel Xeon).", "Together these used 36 vCPU-minutes."]}}